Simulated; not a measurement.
{"formula": "BaSrZn2O2Se2", "space_group": "P3m1", "property": "point defect", "of": {"defect": "F on O's site", "site": ["O", "1c", "2/3", "1/3", 0.4456]}, "method": {"name": "r²SCAN supercell at one k-point, searched from several starting structures in PBEsol, relaxed in VASP, given its energies by single points in our DFT code, corrected for its size, and set against HSE06's band edges", "program": "VASP 6.6.1 for the supercells' structures, with our DFT code for their energies, our DFT code for the band edges and the permittivity, and pydefect 0.10.1 for the correction", "known_error": "Twenty donors' levels were 0.15 eV from measured ones on average, but the seven deeper than 0.1 eV were 0.4 off and the worst 1.4; formation energies were 0.5 eV off for Schottky and Frenkel pairs, nearly all in halides, and a like calculation of neutral oxygen vacancies was 0.8 eV off. All those tests but the oxygen vacancies' had VASP's energies for the supercells, and not our DFT code's. The cells weren't relaxed again in our DFT code, which would usually change the energies only slightly."}, "notes": ["Charges from +1 to −1 were calculated, in a supercell of 56 atoms whose images lie 10.8 Å apart. There, at one mean-value k-point, away from Γ, VASP relaxed twelve defect structures with PBEsol, and then, with r²SCAN, the best at each charge that the defect held. A relaxation stops, often at its first step in the second functional, once it is predicted to gain under 4 meV more in the first or 8 meV in the second, and that gain is counted. One that runs out of steps may have up to 50 meV left. The size correction (after Kumagai and Oba) uses a static permittivity of 9.0 to 11.9 by axis. Of two sites it is on the one that is lowest at a charge of +1, by 0.03 eV in PBEsol. Its other charges were started only there, and on another site its levels may differ.", "The remaining notes are on the crystal's structure and ground state.", "The gap in r²SCAN is typically 20 to 30% too narrow, by our tests."], "caution": "Some of these results are doubtful; see the notes after them.", "values": {"host_band_gap_eV": 3.14, "stable_charges": [1, 0], "further_charges_may_be_stable": true, "transition_levels": [{"charges": "+1/0", "above_valence_band_eV": null, "below_conduction_band_eV": null}], "formation_energy_with_fermi_level_at_valence_band_top_eV": {"+1": -1.49, "0": null, "-1": 4.84}, "formation_energy_with_fermi_level_in_mid_gap_eV": 0.08, "growth_for_these_energies": {"favours_the_defect": "most", "chemical_potentials_from_elements_at_0_K_eV": {"F": -4.85, "O": -3.27}, "in_equilibrium_with": ["the phases into which the crystal would decompose, in its place", "elemental Zn", "solid BaSe from the Materials Project", "solid ZnO from the Materials Project", "solid SrSe from the Materials Project", "solid SrF₂ from the Materials Project", "solid Ba₂ZnSe₃ from the Materials Project"]}, "unpaired_electrons": {"+1": 0, "0": 1}}, "structure": {"cell": {"a": 4.091, "c": 12.048}, "sites": [["Ba", "1a", 0, 0, 0], ["Sr", "1b", "1/3", "2/3", 0.4996], ["Zn", "1c", "2/3", "1/3", 0.2891], ["Zn", "1c", "2/3", "1/3", 0.7716], ["O", "1c", "2/3", "1/3", 0.4456], ["O", "1c", "2/3", "1/3", 0.9285], ["Se", "1a", 0, 0, 0.6974], ["Se", "1b", "1/3", "2/3", 0.2145]], "relaxed_in": "r²SCAN", "starting_structure": "a calculated one from the Open Quantum Materials Database"}, "ground_state": {"method": "r²SCAN", "program": "our DFT code", "energy_above_hull_meV_per_atom": 24, "magnetic_order": "none"}, "notes_on_the_results": {"notes": ["Aligned by the mean electrostatic potential, HSE06's valence-band top lies 0.39 eV below r²SCAN's, and its conduction-band bottom 0.18 eV above r²SCAN's, whose gap is 2.57 eV with the supercell's settings. Unless it is said below, a deep level stays put while those edges move, so its depth changes by that edge's shift.", "The formation energies and levels are from single points in our DFT code with r²SCAN, at the same k-point, on the structures that VASP relaxed: the perfect cell's and the defect's at charges of +1 and −1, and also as the trapped electron distorts it. The elements' energies are our DFT code's too, as the chemical potentials are. The structures, the spins and the orbitals that decide which states count are VASP's. So are r²SCAN's own gap and band edges above.", "It isn't known whether the defect can turn negative.", "At a charge of +1, it has 1 Zn at 2.11 Å and 3 Sr at 2.57 Å, where O had 1 Zn at 1.89 Å and 3 Sr at 2.45 Å. At a charge of 0 the defect has the localised electron. 41% of its orbital is on one Zn, with 36% in all on three Se and 8% on one F nearby. The Zn's bond to F, of 2.11 Å, lengthens by 0.49 Å, and its 3 bonds to Se, of 2.43 Å, lengthen by 0.15 Å.", "At a charge of −1 it or the atoms near it can rearrange, but the best such structure that was found misses being stable by 0.11 eV where it comes nearest: it has 3 Sr at 2.44 Å and 2 Zn at 2.58 to 2.89 Å, where O had 1 Zn at 1.89 Å and 3 Sr at 2.45 Å, and lies 1.3 Å off the site.", "These energies put the crystal 24 meV per atom above its competing phases of other formulas, which is within the functional's error, so it is taken as level with them, which narrows the chemical potentials' range or fixes them.", "These further numbers aren't settled. The distortion that traps the electron costs 1.28 eV, so that its light would peak at 1.81 eV.", "At a charge of 0 the electron is loosely trapped. In our tests such ones came out up to 1.1 eV deeper than in HSE06, so that charge's energy and levels aren't settled.", "These numbers aren't settled, and are only for information. With the Fermi level at the valence-band top, the formation energy came out at 1.60 eV at a charge of 0. A localised carrier's energy is from an orbital of the distorted cell without it, and moves with its band edge from r²SCAN to HSE06. Counted from the valence-band top, the runs put the level (+1/0) at 3.09 eV.", "F₂ and O₂ are taken as no richer than at 1000 K and 1 bar, and all else is at 0 K. With the Fermi level less than 1.49 eV above the valence-band top its energy is below zero, so it would form until it had pushed the Fermi level back.", "Only the nearest neighbours are listed, so longer bonds may be left out. HSE06 often makes so wide a gap too narrow, by a few tenths of an eV or, in the widest, by over 2 eV, so levels may lie further from one edge or both than is given, and one just inside the true gap may be missed. The edges' error also passes into the formation energies of charged states, and of those with a shallow or localised carrier."]}, "run_times": {"this_property": ["Our DFT code, r²SCAN single point (8 atoms, 72 k-points): 9 s on 4 vCPUs (AMD EPYC).", "Our DFT code, HSE06 single point (8 atoms, 72 k-points): 26 s on 16 vCPUs (AMD EPYC).", "Our DFT code, r²SCAN single point with band energies (8 atoms, 144 k-points, bands at 4 k-points): 9 s on 4 vCPUs (AMD EPYC).", "Our DFT code, r²SCAN DFPT Γ-point phonons, permittivity and Born charges with their ground state (8 atoms, 144 k-points, further k-points of its own for the field's response): 45 s on 16 vCPUs (AMD EPYC).", "pydefect, finite-size charge corrections, 15 runs: 2 to 4 s each on 4 vCPUs (AMD EPYC), summing to 44 s.", "Our DFT code, r²SCAN single point, 4 runs (56 atoms, 1 k-point): from 39 s to 42 s (both of those: charged cell) on 4 vCPUs (Intel Xeon), summing to 2.7 min.", "Our DFT code, r²SCAN single point with band energies (8 atoms, 144 k-points, bands at 17 k-points): 16 s on 4 vCPUs (Intel Xeon).", "Its runs, timed or not, include those on the perfect crystal, and any on an element, but not those behind its hull of competing phases."]}}